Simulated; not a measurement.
{"formula": "Sc3GaB4", "space_group": "Pmmm", "property": "relaxed structure and formation energy", "method": {"name": "r²SCAN", "program": "dft", "known_error": "On alloys and other crystals with few anions or none in our tests, it missed measured formation enthalpies by 0.05 eV per atom and volumes by 1.5% on average. Its competing phases and elements may have used any of our builds. Put on one zero, their energies agreed within 0.13 meV per atom in nine of ten, but about one magnetic run in fifty ended in another state."}, "notes": ["A learned potential took the relaxation's first steps, and DFT finished it. No distortion of lower symmetry was looked for, except any that an order of spins or orbitals brings, so the crystal may be unstable against one.", "The hull is built from a list of measured and predicted phases of these elements, in the same method. Most of those were relaxed by a learned potential and then loosely by DFT, which in a few left the potential's cell as it was.", "In our tests the cohesive energies of 22 transition metals missed by 0.4 eV per atom on average, and a compound carries its elements' errors in proportion.", "The states at the Fermi level are averaged over about 0.1 eV.", "A label such as Sc1 counts that element's sites, in the structure's order.", "Our list of phases has no other structure of this formula, so none was compared."], "structure": {"cell": {"a": 3.15, "b": 3.565, "c": 8.58}, "sites": [["Sc", "1a", 0, 0, 0], ["Sc", "2s", 0.5, 0, 0.3122], ["Ga", "1g", 0, 0.5, 0.5], ["B", "2r", 0, 0.5, 0.2042], ["B", "2t", 0.5, 0.5, 0.1066]], "relaxed_in": "r²SCAN", "before_relaxation": {"source": "a calculated one from the Open Quantum Materials Database", "space_group": "Pmmm", "cell": {"a": 3.147, "b": 3.561, "c": 8.604}, "sites": [["Sc", "1a", 0, 0, 0], ["Sc", "2s", 0.5, 0, 0.3111], ["Ga", "1g", 0, 0.5, 0.5], ["B", "2r", 0, 0.5, 0.2033], ["B", "2t", 0.5, 0.5, 0.1064]]}}, "values": {"formation_energy_eV_per_atom": -0.783, "energy_above_hull_meV_per_atom": 65, "cohesive_energy_eV_per_atom": 5.74, "band_gap_eV": 0.0, "states_at_fermi_level_per_eV_per_atom": 0.28, "unenhanced_sommerfeld_coefficient_mJ_per_K2_per_mol_of_atoms": 0.65, "density_g_per_cm3": 4.27, "volume_Å3_per_atom": 12.04, "magnetic_order": "none", "dimensions_of_bonding": 3, "is_polar": false, "nearest_neighbours_Å": {"B–B": 1.78, "Sc–B": 2.5, "Ga–B": 2.54}, "neighbours": {"Sc1": "12 B (4 at 2.50 and 8 at 2.55 Å) and 8 Sc (4 at 3.11, 2 at 3.15 and 2 at 3.56 Å)", "Sc2": "6 B (2 at 2.51 and 4 at 2.55 Å), 4 Ga at 2.87 Å and 7 Sc at 3.11 to 3.56 Å", "Ga": "2 B at 2.54 Å (180° apart), 8 Sc at 2.87 Å and 2 Ga at 3.15 Å", "B1": "2 B at 1.78 Å (124° apart), 6 Sc (2 at 2.50 and 4 at 2.55 Å) and 1 Ga at 2.54 Å", "B2": "3 B (2 at 1.78 and 1 at 1.83 Å) and 6 Sc (2 at 2.51 and 4 at 2.55 Å)"}, "lowest_mixture_of_other_formulas": [{"formula": "ScB2", "space_group": "P6/mmm", "share_of_atoms": 0.75, "formation_energy_eV_per_atom": -0.903, "structure_is_from": "the Materials Project"}, {"formula": "ScGa", "space_group": "Cmcm", "share_of_atoms": 0.25, "formation_energy_eV_per_atom": -0.683, "structure_is_from": "the Materials Project"}], "energy_above_that_mixture_meV_per_atom": 65}, "notes_on_the_results": {"notes": ["The formation energy is relative to hcp Sc (ferromagnetic in r²SCAN, unlike the real metal; the moments lower that metal by about 40 meV per Sc atom), α-Ga and α-rhombohedral B.", "No lower state came from starting with parallel spins."]}, "run_times": {"relaxation_and_ground_state": ["The learned potential PET-MAD, first guess at the structure, which DFT may not use (8 atoms): 13 s on 4 vCPUs (AMD EPYC).", "r²SCAN single point, 5 runs (8 atoms): from 5 s (336 k-points, light settings) to 16 s (880 k-points) on 4 vCPUs, summing to 58 s.", "r²SCAN relaxation, 2 runs (8 atoms): 7 s (880 k-points, 4 steps) and 10 s (378 k-points, 6 steps) on 16 vCPUs.", "r²SCAN single point with band energies (8 atoms, 432 k-points, bands at 391 k-points): 6 s on 16 vCPUs (AMD EPYC).", "Together these used 11 vCPU-minutes."]}}